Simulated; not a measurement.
{"formula": "CuMg3O4", "space_group": "Pm-3m", "property": "Bader charges", "method": {"name": "r²SCAN, with Bader's analysis of the density", "program": "our DFT code", "known_error": "In our tests on over 100 crystals, our DFT code's and VASP's mean charges of an element differed by 0.01 e in the median, and by about 0.3 e at most, in perchlorates, where our DFT code's match a calculation with all the electrons."}, "notes": ["Sites are numbered by element in the order of the structure's list, and are given only where an element's atoms differ by 0.05 e or more.", "A Bader charge is not an oxidation state: in a salt it's usually smaller, and in an alloy it also counts how the atoms share the space.", "Our own script averages the atoms' charges, and gives any maximum of the density on a bond between two like atoms of a non-metal or metalloid to those atoms.", "Electrons between the atoms, as in an electride, count as an atom's unless the density has a maximum there.", "The remaining notes are on the crystal's structure and ground state.", "Without a U, r²SCAN can turn an insulating oxide or halide with moments into a metal.", "r²SCAN can give a metal moments that are too large, or that the real one lacks, and can choose the wrong order."], "values": {"mean_charges_e": {"Cu": 1.07, "Mg": 1.75, "O": -1.58}, "charges_of_unlike_sites_e": {"O1": -1.74, "O2": -1.52}, "mean_basin_volumes_Å3": {"Cu": 8.7, "Mg": 4.4, "O": 13.0}}, "structure": {"cell": {"a": 4.199}, "sites": [["Cu", "1a", 0, 0, 0], ["Mg", "3c", 0, 0.5, 0.5], ["O", "1b", 0.5, 0.5, 0.5], ["O", "3d", 0.5, 0, 0]], "relaxed_in": "r²SCAN", "starting_structure": "a calculated one from the Materials Project"}, "ground_state": {"method": "r²SCAN", "program": "our DFT code", "energy_above_hull_meV_per_atom": 30, "magnetic_order": "antiferromagnetic"}, "run_times": {"this_property": ["Our DFT code, r²SCAN single point with Bader charges (16 atoms, 864 k-points, spin-polarised): 21 s on 16 vCPUs (Intel Xeon)."]}}